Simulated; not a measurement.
{"material": "Cu(001) on N-ended TaN(11−21) (ε-TaN structure)", "family": "metal films on conducting carbides and nitrides", "design": {"metal": "Cu(001)", "substrate": "epsilon-TaN(11-21):N"}, "interface": "Cu(001) on N-ended TaN(11−21) (ε-TaN structure)", "metal_structure": "fcc", "model": "A clean film on a clean face, at 0 K. It is strained to a common cell with at least six of its atoms to a layer, and never to a smaller one or a multiple of that, even where the two lattices match, so it usually meets the face at many different sites. The work of adhesion is the work to part them, or twice the metal's surface energy if that is less. The contact angle follows from it by the Young–Dupré equation.", "method": "r²SCAN+rVV10 with PAW at 450 eV, in the DFT code. The learned potential PET-MAD searched for the face's reconstruction and the film's placing, and DFT relaxed the lowest that it found, with the ceramic's lower half held and the film's outer layers rigid. There is no dipole correction. Each material's crystal and surface energy, and an insulator's band edges, were calculated once beforehand, and aren't among this design's timed runs.", "check_against_measurements": {"summary": "The work of adhesion was compared with published wetting, mostly read at second hand (Samsonov 1980, Xiao 1996, Nicholas 1998, Frage 2002, and others). Nearly all is of liquid drops, whose works were divided by 0.78, the median ratio of the liquids' measured tensions to the calculated surface energies. Only six pairs on these crystals were scored, too few for a verdict. Changes between Ag, Cu, Co and Ni on TiN were 0.89 J/m² off, against 1.68 for predicting none. The one change of substrate was 2.7 J/m² off, against a single doubtful angle for Co on ZrN, so the least change is supported only for a change of metal. On TiN and TiC, Ag, Cu, Co and Sn came out 0.5 to 1.2 J/m² too high. Pairs that reacted in the laboratory or were disputed were left out, though some are allowed here, such as Co on TiC. The angle was not scored, and the height is unchecked. Those six are all on the rock salt structure. Two that were found later, Cu on Mo₂C and Ag on Ti₂SnC, were missed by 0.1 and 0.2 J/m². The second was calculated to wet fully, so its value is just twice silver's surface energy. The other structures are unchecked, as are films of Sb, Bi and compounds.", "properties": {"work of adhesion": {"bar": "missed, with an error in a change of 1.30 J/m² where at most 0.45 was allowed, on 4 independent changes where 8 were needed", "least_change_taken_as_resolved": "1.5 J/m²"}}}, "warnings": ["This face's ending names its highest atoms, or an ionic crystal's highest cation, which needn't make up its whole outer plane."], "work_of_adhesion_J_per_m2": 2.49, "work_to_part_J_per_m2": 2.49, "work_to_part_before_sides_relax_J_per_m2": 3.06, "work_to_part_by_PET_MAD_J_per_m2": 1.98, "given_back_as_sides_relax_J_per_m2": {"film": 0.3, "ceramic": 0.27}, "contact_angle_degrees": 76, "metal_surface_energy_J_per_m2": 2.02, "ceramic_surface_energy_mean_of_both_faces_J_per_m2": 3.29, "first_layer_above_highest_ceramic_atom_angstrom": 1.4, "first_layer_to_nearest_ceramic_atom": {"Cu–Ta": {"least_angstrom": 2.55, "mean_angstrom": 2.76, "film_atoms": 11, "film_atoms_near_the_least": 10, "near_means_within_angstrom": 0.35}, "Cu–N": {"least_angstrom": 1.89, "mean_angstrom": 2.47, "film_atoms": 11, "film_atoms_near_the_least": 6, "near_means_within_angstrom": 0.35}}, "in_the_top_angstrom_of_a_cell_of_the_bare_face": "2 N and 1 Ta", "area_angstrom2": 70.0, "film_principal_strains": [0.0634, -0.0561], "angle_as_laid_between_film_shortest_in_plane_bond_and_face_shortest_repeat_degrees": 24.8, "k_mesh": [4, 2, 1], "crystals": ["TaN is indexed in P-62m, with a = 5.189 Å, c = 2.904 Å, as DFT relaxed it. It started from the Crystallography Open Database's entry 2106407, which PET-MAD relaxed first."], "structure_relaxed_by_PET_MAD": {"cell_angstrom": [[0.846, 5.886, 0.0], [-11.893, 0.0, 0.0], [0.0, 0.0, 26.614]], "elements": ["Ta", "Ta", "N", "N", "N", "N", "N", "N", "Ta", "Ta", "Ta", "Ta", "Ta", "Ta", "N", "N", "N", "N", "N", "N", "Ta", "Ta", "Ta", "Ta", "Ta", "Ta", "N", "N", "N", "N", "N", "N", "Ta", "Ta", "Ta", "Ta", "Ta", "Ta", "N", "N", "N", "N", "N", "N", "Ta", "Ta", "Ta", "Ta", "Ta", "Ta", "N", "N", "N", "N", "N", "N", "Ta", "Ta", "Ta", "Ta", "Cu", "Cu", "Cu", "Cu", "Cu", "Cu", "Cu", "Cu", "Cu", "Cu", "Cu", "Cu", "Cu", "Cu", "Cu", "Cu", "Cu", "Cu", "Cu", "Cu", "Cu", "Cu", "Cu", "Cu", "Cu", "Cu", "Cu", "Cu", "Cu", "Cu", "Cu", "Cu", "Cu", "Cu", "Cu", "Cu", "Cu", "Cu", "Cu", "Cu", "Cu", "Cu", "Cu", "Cu"], "positions_angstrom": [[-0.978, 1.38, 13.693], [-6.904, 1.409, 13.627], [-3.872, 4.257, 13.709], [-9.813, 4.233, 13.616], [-7.23, 3.255, 14.139], [-1.453, 3.231, 13.896], [-1.42, 5.836, 13.191], [-7.378, 5.843, 13.246], [0.095, 4.268, 13.095], [-5.837, 4.286, 13.089], [-4.277, 0.324, 13.15], [-10.244, 0.284, 13.133], [-2.858, 3.27, 12.246], [-8.782, 3.246, 12.226], [-0.048, 0.048, 11.796], [-5.991, 0.078, 11.815], [-1.08, 3.885, 11.328], [-7.016, 3.906, 11.344], [-3.701, 1.588, 11.439], [-9.661, 1.58, 11.446], [0.172, 2.101, 11.138], [-5.768, 2.117, 11.133], [-2.115, 0.141, 11.118], [-8.069, 0.149, 11.129], [-4.248, 4.905, 10.243], [-10.187, 4.893, 10.234], [-1.462, 1.687, 9.768], [-7.408, 1.687, 9.768], [-2.477, 5.553, 9.424], [-8.424, 5.553, 9.424], [-5.144, 3.241, 9.424], [-11.091, 3.241, 9.424], [-3.546, 1.805, 9.216], [-9.493, 1.805, 9.216], [-1.282, 3.767, 9.216], [-7.229, 3.767, 9.216], [-0.578, 0.669, 8.24], [-6.525, 0.669, 8.24], [-2.854, 3.297, 7.776], [-8.8, 3.297, 7.776], [-4.737, 1.311, 7.514], [-10.684, 1.311, 7.514], [-0.622, 4.874, 7.514], [-6.569, 4.874, 7.514], [-4.955, 3.452, 7.27], [-10.901, 3.452, 7.27], [-2.711, 5.393, 7.268], [-8.658, 5.393, 7.268], [-1.929, 2.227, 6.273], [-7.876, 2.227, 6.273], [-4.342, 5.009, 5.946], [-10.289, 5.009, 5.946], [-0.17, 2.947, 5.5], [-6.117, 2.947, 5.5], [-2.894, 0.586, 5.503], [-8.841, 0.586, 5.503], [-5.01, 1.137, 5.502], [-10.957, 1.137, 5.502], [-0.413, 5.121, 5.502], [-6.36, 5.121, 5.502], [-16.768, 6.475, 15.724], [-18.903, 8.254, 15.85], [-13.763, 6.91, 15.763], [-15.507, 8.494, 15.05], [-18.246, 4.388, 15.757], [-8.19, 6.082, 15.702], [-10.08, 7.564, 15.538], [-12.073, 9.221, 15.748], [-15.061, 4.714, 15.597], [-8.934, 9.887, 15.548], [-11.64, 5.576, 15.752], [-16.6, 4.646, 17.526], [-18.497, 6.297, 17.508], [-13.343, 5.13, 17.477], [-15.244, 6.755, 17.589], [-17.07, 8.418, 17.479], [-8.073, 4.169, 17.53], [-9.937, 5.761, 17.498], [-11.892, 7.368, 17.463], [-13.912, 8.878, 17.436], [-8.617, 7.892, 17.534], [-10.466, 9.507, 17.502], [-16.882, 6.537, 19.334], [-18.814, 8.143, 19.334], [-13.562, 7.072, 19.334], [-15.493, 8.678, 19.334], [-18.271, 4.397, 19.334], [-8.31, 6.002, 19.334], [-10.241, 7.608, 19.334], [-12.173, 9.213, 19.334], [-14.95, 4.932, 19.334], [-8.853, 9.748, 19.334], [-11.63, 5.467, 19.334], [-16.61, 4.664, 21.114], [-18.542, 6.27, 21.114], [-13.29, 5.2, 21.114], [-15.222, 6.805, 21.114], [-17.154, 8.41, 21.114], [-8.038, 4.129, 21.114], [-9.97, 5.735, 21.114], [-11.902, 7.34, 21.114], [-13.833, 8.945, 21.114], [-8.581, 7.875, 21.114], [-10.513, 9.48, 21.114]]}, "structure_relaxed_by_DFT": {"cell_angstrom": [[0.846, 5.886, 0.0], [-11.893, 0.0, 0.0], [0.0, 0.0, 26.614]], "elements": ["Ta", "Ta", "N", "N", "N", "N", "N", "N", "Ta", "Ta", "Ta", "Ta", "Ta", "Ta", "N", "N", "N", "N", "N", "N", "Ta", "Ta", "Ta", "Ta", "Ta", "Ta", "N", "N", "N", "N", "N", "N", "Ta", "Ta", "Ta", "Ta", "Ta", "Ta", "N", "N", "N", "N", "N", "N", "Ta", "Ta", "Ta", "Ta", "Ta", "Ta", "N", "N", "N", "N", "N", "N", "Ta", "Ta", "Ta", "Ta", "Cu", "Cu", "Cu", "Cu", "Cu", "Cu", "Cu", "Cu", "Cu", "Cu", "Cu", "Cu", "Cu", "Cu", "Cu", "Cu", "Cu", "Cu", "Cu", "Cu", "Cu", "Cu", "Cu", "Cu", "Cu", "Cu", "Cu", "Cu", "Cu", "Cu", "Cu", "Cu", "Cu", "Cu", "Cu", "Cu", "Cu", "Cu", "Cu", "Cu", "Cu", "Cu", "Cu", "Cu"], "positions_angstrom": [[-1.055, 1.36, 13.71], [-6.929, 1.397, 13.621], [-3.85, 4.279, 13.694], [-9.773, 4.257, 13.577], [-7.144, 3.271, 14.195], [-1.413, 3.27, 13.882], [-1.421, 5.783, 13.138], [-7.382, 5.808, 13.212], [0.106, 4.242, 13.076], [-5.842, 4.278, 13.075], [-4.264, 0.335, 13.159], [-10.249, 0.298, 13.169], [-2.844, 3.243, 12.257], [-8.777, 3.245, 12.186], [-0.026, 0.071, 11.806], [-5.98, 0.105, 11.826], [-1.082, 3.883, 11.31], [-7.029, 3.914, 11.313], [-3.715, 1.584, 11.394], [-9.663, 1.576, 11.411], [0.166, 2.095, 11.131], [-5.772, 2.114, 11.124], [-2.104, 0.14, 11.113], [-8.054, 0.151, 11.122], [-4.258, 4.917, 10.242], [-10.201, 4.902, 10.231], [-1.462, 1.687, 9.768], [-7.408, 1.687, 9.768], [-2.477, 5.553, 9.424], [-8.424, 5.553, 9.424], [-5.144, 3.241, 9.424], [-11.091, 3.241, 9.424], [-3.546, 1.805, 9.216], [-9.493, 1.805, 9.216], [-1.282, 3.767, 9.216], [-7.229, 3.767, 9.216], [-0.578, 0.669, 8.24], [-6.525, 0.669, 8.24], [-2.854, 3.297, 7.776], [-8.8, 3.297, 7.776], [-4.737, 1.311, 7.514], [-10.684, 1.311, 7.514], [-0.622, 4.874, 7.514], [-6.569, 4.874, 7.514], [-4.955, 3.452, 7.27], [-10.901, 3.452, 7.27], [-2.711, 5.393, 7.268], [-8.658, 5.393, 7.268], [-1.929, 2.227, 6.273], [-7.876, 2.227, 6.273], [-4.342, 5.009, 5.946], [-10.289, 5.009, 5.946], [-0.17, 2.947, 5.5], [-6.117, 2.947, 5.5], [-2.894, 0.586, 5.503], [-8.841, 0.586, 5.503], [-5.01, 1.137, 5.502], [-10.957, 1.137, 5.502], [-0.413, 5.121, 5.502], [-6.36, 5.121, 5.502], [-16.757, 6.441, 15.702], [-18.902, 8.24, 15.824], [-13.75, 6.892, 15.728], [-15.448, 8.404, 14.884], [-18.174, 4.344, 15.762], [-8.14, 6.043, 15.651], [-10.036, 7.546, 15.495], [-12.059, 9.185, 15.733], [-15.046, 4.67, 15.582], [-8.896, 9.874, 15.524], [-11.612, 5.548, 15.706], [-16.567, 4.618, 17.504], [-18.48, 6.271, 17.463], [-13.316, 5.116, 17.434], [-15.227, 6.735, 17.542], [-17.044, 8.392, 17.434], [-8.056, 4.146, 17.48], [-9.917, 5.739, 17.45], [-11.876, 7.34, 17.412], [-13.897, 8.854, 17.396], [-8.603, 7.861, 17.493], [-10.436, 9.481, 17.444], [-16.863, 6.511, 19.263], [-18.795, 8.117, 19.263], [-13.543, 7.046, 19.263], [-15.474, 8.652, 19.263], [-18.252, 4.371, 19.263], [-8.291, 5.976, 19.263], [-10.222, 7.582, 19.263], [-12.154, 9.187, 19.263], [-14.931, 4.906, 19.263], [-8.834, 9.722, 19.263], [-11.611, 5.441, 19.263], [-16.592, 4.638, 21.043], [-18.523, 6.244, 21.043], [-13.271, 5.174, 21.043], [-15.203, 6.779, 21.043], [-17.135, 8.384, 21.043], [-8.019, 4.103, 21.043], [-9.951, 5.709, 21.043], [-11.883, 7.314, 21.043], [-13.814, 8.919, 21.043], [-8.562, 7.849, 21.043], [-10.494, 9.454, 21.043]]}, "run_times": ["search of a film's placings with PET-MAD (104 atoms): 118 s on 16 vCPUs (AMD EPYC).", "r²SCAN+rVV10 relaxation of a slab, 5 runs (44 to 104 atoms): 43 to 340 s each on 16 vCPUs (AMD EPYC, Intel Xeon)."]}